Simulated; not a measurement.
{"formula": "Ti3PdN", "space_group": "Pm-3m", "property": "Bader charges", "method": {"name": "r²SCAN, with Bader's analysis of the density", "program": "our DFT code", "known_error": "In our tests on over 100 crystals, our DFT code's and VASP's mean charges of an element differed by 0.01 e in the median, and by about 0.3 e at most, in perchlorates, where our DFT code's match a calculation with all the electrons."}, "notes": ["A Bader charge is not an oxidation state: in a salt it's usually smaller, and in an alloy it also counts how the atoms share the space.", "Our own script averages the atoms' charges, and gives any maximum of the density on a bond between two like atoms of a non-metal or metalloid to those atoms.", "Electrons between the atoms, as in an electride, count as an atom's unless the density has a maximum there."], "values": {"mean_charges_e": {"Ti": 1.44, "Pd": -2.27, "N": -2.04}, "mean_basin_volumes_Å3": {"Ti": 10.2, "Pd": 26.6, "N": 11.2}}, "structure": {"cell": {"a": 4.091}, "sites": [["Ti", "3c", 0, 0.5, 0.5], ["Pd", "1a", 0, 0, 0], ["N", "1b", 0.5, 0.5, 0.5]], "relaxed_in": "r²SCAN", "starting_structure": "a calculated one from the Alexandria database"}, "ground_state": {"method": "r²SCAN", "program": "our DFT code", "energy_above_hull_meV_per_atom": 15, "magnetic_order": "none"}, "notes_on_the_results": {"notes": ["The remaining notes are on the crystal's structure and ground state.", "The crystal lies 15 meV per atom above another structure of this formula, one from Alexandria in space group Imma."]}, "run_times": {"this_property": ["Our DFT code, r²SCAN single point with Bader charges (5 atoms, 1,372 k-points): 11 s on 4 vCPUs (Intel Xeon)."]}}